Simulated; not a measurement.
{"formula": "HfTi2Mn", "space_group": "Immm", "property": "relaxed structure and formation energy", "method": {"name": "r²SCAN", "program": "dft", "known_error": "On alloys and other crystals with few anions or none in our tests, it missed measured formation enthalpies by 0.05 eV per atom and volumes by 1.5% on average. Its competing phases and elements may have used any of our builds. Put on one zero, their energies agreed within 0.13 meV per atom in nine of ten, but about one magnetic run in fifty ended in another state."}, "notes": ["A learned potential took the relaxation's first steps, and DFT finished it. No distortion of lower symmetry was looked for, except any that an order of spins or orbitals brings, so the crystal may be unstable against one.", "The values with spin–orbit coupling rest on a further run, with no atom moved. All the others leave it out.", "The hull is built from a list of measured and predicted phases of these elements, in the same method. Most of those were relaxed by a learned potential and then loosely by DFT, which in a few left the potential's cell as it was.", "In our tests the cohesive energies of 22 transition metals missed by 0.4 eV per atom on average, and a compound carries its elements' errors in proportion.", "The states at the Fermi level are averaged over about 0.1 eV.", "The formation energy is relative to hcp Hf, ω-Ti (lower in r²SCAN than its usual form) and antiferromagnetic δ-Mn (lower in r²SCAN than its usual form).", "Our list of phases has no other structure of this formula, so none was compared."], "structure": {"cell": {"a": 3.103, "b": 4.584, "c": 9.245}, "sites": [["Hf", "2a", 0, 0, 0], ["Ti", "4j", 0.5, 0, 0.2892], ["Mn", "2c", 0.5, 0.5, 0]], "relaxed_in": "r²SCAN", "before_relaxation": {"source": "a calculated one from the Alexandria database", "space_group": "Immm", "cell": {"a": 3.103, "b": 4.605, "c": 9.257}, "sites": [["Hf", "2a", 0, 0, 0], ["Ti", "4j", 0.5, 0, 0.2879], ["Mn", "2c", 0.5, 0.5, 0]]}}, "values": {"formation_energy_eV_per_atom": -0.057, "energy_above_hull_meV_per_atom": 21, "cohesive_energy_eV_per_atom": 4.8, "band_gap_eV": 0.0, "states_at_fermi_level_per_eV_per_atom": 0.61, "unenhanced_sommerfeld_coefficient_mJ_per_K2_per_mol_of_atoms": 1.43, "density_g_per_cm3": 8.31, "volume_Å3_per_atom": 16.44, "magnetic_order": "none", "formation_energy_with_spin_orbit_eV_per_atom": -0.063, "band_gap_with_spin_orbit_eV": 0.0, "states_at_fermi_level_with_spin_orbit_per_eV_per_atom": 0.62, "dimensions_of_bonding": 3, "is_polar": false, "nearest_neighbours_Å": {"Ti–Mn": 2.49, "Hf–Mn": 2.77}, "neighbours": {"Hf": "4 Mn at 2.77 Å, 8 Ti (4 at 3.01 and 4 at 3.09 Å) and 2 Hf at 3.10 Å", "Ti": "2 Mn at 2.49 Å (77° apart), 6 Ti (4 at 2.86 and 2 at 3.10 Å) and 4 Hf (2 at 3.01 and 2 at 3.09 Å)", "Mn": "4 Ti at 2.49 Å and 4 Hf at 2.77 Å"}, "shortest_distances_of_other_pairs_Å": {"Mn–Mn": 3.1}, "lowest_mixture_of_other_formulas": [{"formula": "HfMn2", "space_group": "P6_3/mmc", "share_of_atoms": 0.375, "formation_energy_eV_per_atom": -0.192, "structure_is_from": "the Materials Project"}, {"formula": "HfTi2", "space_group": "P6/mmm", "share_of_atoms": 0.375, "formation_energy_eV_per_atom": -0.017, "structure_is_from": "OQMD"}, {"formula": "Ti", "share_of_atoms": 0.25}], "energy_above_that_mixture_meV_per_atom": 21}, "notes_on_the_results": {"notes": ["The relaxed crystal is itself among the listed phases, one from Alexandria.", "No lower state came from starting with parallel or opposed spins."]}, "run_times": {"relaxation_and_ground_state": ["The learned potential PET-OMat, first guess at the structure, which DFT may not use (4 atoms): 9 s on 4 vCPUs (AMD EPYC).", "r²SCAN single point, 21 runs: from 5 s (4 atoms, 648 k-points, light settings) to 55 s (8 atoms, 288 k-points, spin-polarised, light settings) on 4 vCPUs, summing to 7.6 min.", "r²SCAN single point, 5 runs (spin-polarised, light settings): from 9 s (8 atoms, 400 k-points) to 18 s (16 atoms, 240 k-points) on 16 vCPUs (AMD EPYC), summing to 62 s.", "r²SCAN single point, 2 runs (16 atoms, 256 k-points, spin-polarised, light settings): 4 s each on one H100 GPU.", "r²SCAN relaxation, 4 runs: from 10 s (4 atoms, 560 k-points, 6 steps) to 1.8 min (8 atoms, 252 k-points, spin-polarised, 8 steps) on 4 vCPUs, summing to 4.3 min.", "r²SCAN relaxation, 2 runs: 11 s (4 atoms, 3,000 k-points, 6 steps) and 17 s (8 atoms, 252 k-points, spin-polarised, 8 steps) on 16 vCPUs (AMD EPYC).", "r²SCAN single point (8 atoms, 288 k-points, spin-polarised, light settings): 34 s on 4 vCPUs (Intel Xeon 6975P-C).", "r²SCAN single point with band energies (4 atoms, 648 k-points, bands at 478 k-points): 19 s on 4 vCPUs (Intel Xeon Platinum 8488C).", "r²SCAN single point with density of states (4 atoms, 3,087 k-points): 17 s on 4 vCPUs (Intel Xeon 6975P-C).", "r²SCAN+SOC single point with density of states (4 atoms, 3,087 k-points): 20 s on 16 vCPUs (AMD EPYC).", "Together these used 82 vCPU-minutes and 8 s of an H100."]}}